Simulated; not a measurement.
{"formula": "Au5Si", "space_group": "Cm", "property": "orbital make-up of the electronic states", "method": {"name": "r²SCAN, with Löwdin's projections of the states", "program": "our DFT code", "known_error": "In our tests on 61 crystals, our DFT code and VASP agreed within 0.05 eV on a centre and 1 point on a share nine times in ten, but another choice of orbitals often changes a share by 10 to 60% of itself, and typically moves a centre by 0.1 eV, or by 0.3 for an early metal's d and 0.7 for a metal's p."}, "notes": ["Our DFT code projects the states on free atoms' orbitals, made orthogonal by Löwdin's method, and our own script averages over energy, so counts and shares are approximate.", "A shell's centre is the mean energy of the middle 80% of its filled states, over all its element's atoms, and its marks are the means around their 10% and 90% points. Its count includes its share of the bonds, so a formally empty shell has one too.", "Energies are from the Fermi level, and states are counted down to −12 eV, or −17 for Si 3p. A shell may have gaps between its marks, so its centre is a mean and needn't be a level. Weight in a distant band can pull a mark far out, and the centre too.", "Densities of states are of both spins, and are converged to about 5%, except beside narrow peaks and in dips. Those at the Fermi level are averaged over about 0.1 eV, so beside a steep edge they take in its tail.", "These states are calculated without spin–orbit coupling, which would split Au 5d.", "The remaining notes are on the crystal's structure and ground state.", "Another structure of this formula, one from Alexandria in space group P1, lies 38 meV per atom below the crystal."], "caution": "Some of these results are doubtful; see the notes after them.", "structure": {"cell": {"a": 9.861, "b": 2.883, "c": 7.586, "beta": 101.88}, "sites": [["Au", "2a", 0, 0, 0], ["Au", "2a", 0.0423, 0, 0.405], ["Au", "2a", 0.303, 0, 0.1676], ["Au", "2a", 0.3986, 0, 0.666], ["Au", "2a", 0.6924, 0, 0.83], ["Si", "2a", 0.7506, 0, 0.4234]], "relaxed_in": "r²SCAN", "starting_structure": "a calculated one from the Alexandria database"}, "values": {"filled_shells": {"Au 5d": {"electrons_per_atom": 9.7, "centre_eV": -4.66, "lower_mark_eV": -6.6, "upper_mark_eV": -2.6}, "Si 3p": {"electrons_per_atom": 3.0, "centre_eV": -4.94, "lower_mark_eV": -8.6, "upper_mark_eV": -0.8}}, "states_at_the_fermi_level_per_eV_per_atom": 0.25, "mean_states_per_eV_per_atom_in_ranges_from_the_fermi_level": {"−1.5 to 0 eV": 0.32, "−0.3 to 0 eV": 0.26, "0 to 0.3 eV": 0.26, "0 to 1.5 eV": 0.28}, "shares_at_the_fermi_level_percent": {"Au 5d": 26, "Si 3p": 18, "the rest": 55}, "states_at_the_fermi_level_per_eV_per_atom_of_its_element": {"Au 5d": 0.077, "Si 3p": 0.27}}, "ground_state": {"method": "r²SCAN", "program": "our DFT code", "energy_above_hull_meV_per_atom": 89, "magnetic_order": "none"}, "notes_on_the_results": {"notes": ["Within 1.5 eV of the Fermi level the density of states, per eV and atom and averaged over about 0.1 eV, is highest (0.42) at the lower end of that range. Within 1.5 eV of the Fermi level it is lowest (0.23) at +1.10 eV.", "The rest of the states lies in shells that aren't named, such as most elements' outer s, or in no orbital, as between the atoms. At the Fermi level it is so large that the named shells are a poor description. Most metals' empty p shells aren't projected on, so their neighbours' counts and shares take in part of that weight."]}, "run_times": {"this_property": ["Our DFT code, r²SCAN single point with density of states (6 atoms, 845 k-points, 5,184-point k-mesh for the density of states): 1.7 min on 16 vCPUs (Intel Xeon)."]}}